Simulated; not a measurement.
{"formula": "AcCr4Am3O12", "space_group": "Pm", "property": "relaxed structure and formation energy", "method": {"name": "r²SCAN+U (U = 1 eV on Cr)", "program": "dft", "known_error": "On oxides and halides with a U in our tests, it missed measured formation enthalpies by 0.03 eV per atom and volumes by 1% on average."}, "notes": ["DFT took every step of the relaxation. No distortion of lower symmetry was looked for, except any that an order of spins or orbitals brings, so the crystal may be unstable against one.", "The values with spin–orbit coupling rest on a further run, with no atom moved and the spins started along c. All the others leave it out. With Pa to Cm we haven't tested the coupling's effect on the formation energy against measurement, and it can differ much between functionals and between programs.", "The hull is built from a list of measured and predicted phases of these elements, in the same method. Most of those were relaxed by a learned potential and then loosely by DFT, which in a few left the potential's cell as it was.", "The energies of the metals with a U, and of O₂, F₂ and Cl₂, each have a shift that is fitted to measured formation enthalpies.", "The density takes Am's mass number as 243.", "A label such as Cr1 counts that element's sites, in the structure's order.", "Our list of phases has no other structure of this formula, so none was compared.", "Nearly all the compounds of Am from which the hull is built are copies of like elements' compounds, so a missing competing phase is likelier than usual.", "A partly filled 5f shell has several states in r²SCAN, and a calculation can end in one that is up to 0.1 eV per atom above the lowest, with another gap and another ranking of the magnetic orders. In our tests against measurement, r²SCAN bound trivalent americium too weakly, by about 0.8 eV for each Am atom, and tetravalent by 0.4. So it can make americium divalent where it really isn't.", "The moments on americium are the spins alone, without the orbital moment. In trivalent americium, the usual kind, the orbital moment cancels the spin, so americium may really have no moment.", "r²SCAN+U can choose the wrong magnetic order, or give one to a crystal that really has none."], "caution": "Some of these results are doubtful; see the notes after them.", "structure": {"cell": {"a": 5.458, "b": 7.808, "c": 5.48, "beta": 89.74}, "sites": [["Cr", "2c", 0, 0.2537, 0], ["Cr", "2c", 0.4989, 0.2539, 0.4984], ["Ac", "1a", 0.0045, 0, 0.4753], ["Am", "1a", 0.5006, 0, 0.9669], ["Am", "1b", 0.4988, 0.5, 0.0293], ["Am", "1b", 0.9985, 0.5, 0.5337], ["O", "1a", 0.5406, 0, 0.5217], ["O", "1a", 0.9339, 0, -0.0021], ["O", "1b", 0.0649, 0.5, 0.9925], ["O", "1b", 0.4327, 0.5, 0.474], ["O", "2c", 0.2039, 0.2354, 0.7043], ["O", "2c", 0.3032, 0.2179, 0.1952], ["O", "2c", 0.7009, 0.2838, 0.7977], ["O", "2c", 0.7982, 0.2853, 0.298]], "relaxed_in": "r²SCAN+U (U = 1 eV on Cr)", "before_relaxation": {"source": "a guess, made by putting other elements into another crystal's structure, with its cell estimated from like compounds, by learned potentials and a fit to DFT's volumes", "space_group": "Pm", "cell": {"a": 5.446, "b": 7.738, "c": 5.522, "beta": 90.02}, "sites": [["Cr", "2c", 0, 0.254, 0], ["Cr", "2c", 0.4962, 0.255, 0.498], ["Ac", "1a", 0.0041, 0, 0.4596], ["Am", "1a", 0.4828, 0, 0.945], ["Am", "1b", 0.5112, 0.5, 0.0515], ["Am", "1b", 0.9835, 0.5, 0.5577], ["O", "1a", 0.5627, 0, 0.5323], ["O", "1a", 0.9019, 0, 0.0071], ["O", "1b", 0.0954, 0.5, 0.9713], ["O", "1b", 0.3989, 0.5, 0.4626], ["O", "2c", 0.2094, 0.2128, 0.7122], ["O", "2c", 0.3018, 0.205, 0.1969], ["O", "2c", 0.7076, 0.3045, 0.7885], ["O", "2c", 0.7934, 0.3038, 0.2927]]}}, "values": {"formation_energy_eV_per_atom": -2.958, "energy_above_hull_meV_per_atom": 13, "band_gap_eV": 0.33, "gap_is_direct": false, "least_direct_gap_eV": 0.37, "density_g_per_cm3": 9.64, "volume_Å3_per_atom": 11.68, "magnetic_order": "ferrimagnetic", "kind_of_order_is_decided_in_this_method": true, "net_moment_μB_per_formula_unit": 18.0, "formation_energy_with_spin_orbit_eV_per_atom": -2.977, "band_gap_with_spin_orbit_eV": 0.24, "dimensions_of_bonding": 3, "is_polar": true, "nearest_neighbours_Å": {"Cr–O": 1.96, "Am–O": 2.37, "Ac–O": 2.48}, "neighbours": {"Cr1 and Cr2": "6 O at 1.96 to 2.01 Å [CrO₆ octahedron, angles 87 to 94°]", "Ac": "10 O at 2.48 to 2.94 Å [2 more O at 3.28 Å]", "Am1": "10 O at 2.37 to 3.10 Å [2 more O at 3.30 Å]", "Am2": "12 O at 2.38 to 3.17 Å", "Am3": "9 O at 2.38 to 2.99 Å [1 more O at 3.11 Å]", "O1": "2 Cr at 2.00 Å (165° apart), 2 Am at 2.45 and 3.05 Å and 2 Ac at 2.54 and 2.94 Å", "O2": "2 Cr at 2.01 Å (159° apart), 1 Am at 2.37 Å and 2 Ac at 2.65 and 2.89 Å", "O3": "2 Cr at 1.96 Å (159° apart) and 3 Am (1 at 2.38, 1 at 2.54 and 1 at 2.99 Å)", "O4": "2 Cr at 1.96 Å (157° apart) and 4 Am (2 at 2.39 to 2.46 and 2 at 3.07 to 3.11 Å)", "O5 and O8": "2 Cr at 1.97 to 1.98 Å (154 to 158° apart), 1 Ac at 2.48 to 2.68 Å and 2 Am (1 at 2.38 to 2.53 and 1 at 2.77 to 2.84 Å)", "O6": "2 Cr at 1.99 and 2.00 Å (151° apart), 2 Am at 2.37 and 2.61 Å and 1 Ac at 2.81 Å", "O7": "2 Cr at 1.99 Å (154° apart) and 3 Am (1 at 2.38, 1 at 2.64 and 1 at 2.75 Å)"}, "shortest_distances_of_other_pairs_Å": {"Cr–Am": 3.2, "Cr–Ac": 3.27, "Ac–Am": 3.83, "Am–Am": 3.84, "Cr–Cr": 3.84}, "lowest_mixture_of_other_formulas": [{"formula": "CrAmO3", "space_group": "Pnma", "share_of_atoms": 0.75, "formation_energy_eV_per_atom": -2.897, "structure_is_by_analogy": true}, {"formula": "AcCrO3", "space_group": "Pm-3m", "share_of_atoms": 0.25, "formation_energy_eV_per_atom": -3.195, "structure_is_from": "the Materials Project"}], "energy_above_that_mixture_meV_per_atom": 13}, "notes_on_the_results": {"notes": ["Through its 6 O, Cr1 shares faces with 1 Ac and 4 Am, edges with 1 Ac and 2 Am, and corners with 6 Cr (Cr–O–Cr 151 to 159°). Through its 6 O, Cr2 shares faces with 1 Ac and 3 Am, edges with 1 Ac and 3 Am, and corners with 6 Cr (Cr–O–Cr 151 to 165°). Through its 10 O, Ac shares faces with 4 Cr and 2 Am, edges with 4 Cr and 4 Am, and corners with 4 Ac and 6 Am. Through its 10 O, Am1 shares faces with 4 Cr, 2 Ac and 2 Am, edges with 4 Cr and 2 Ac, and corners with 8 Am. Through its 12 O, Am2 shares faces with 8 Cr and 5 Am, an edge with 1 Am, and corners with 6 Ac and 4 Am. Through its 9 O, Am3 shares faces with 2 Cr and 3 Am, edges with 6 Cr, 2 Ac and 1 Am, and corners with 6 Am.", "The formation energy is relative to Cr's fitted energy, fcc Ac, distorted double hcp Am (antiferromagnetic in r²SCAN, unlike the real metal) and O₂'s fitted energy.", "The relaxed crystal is itself among the listed phases, one built by analogy with a form of LaSm₃Cr₄O₁₂.", "Actinium and americium have no stable isotopes, so this crystal is radioactive.", "Occupations of the d shells' natural orbitals, out of 1 for each spin, with U = 1 eV on Cr: Cr1, majority 0.98 × 3, 0.30 × 2 and minority 0.24 × 2, 0.11 × 2, 0.10; Cr2, majority 0.98 × 3, 0.30 × 2 and minority 0.24 × 2, 0.11 × 2, 0.10.", "The electrons with a U may settle in several states, and this is the lowest that a search found in this cell.", "The band gap is indirect, from Γ to the zone-boundary point k = (0.5, 0, 0.5). Both edges of the gap belong to the majority spin. The least direct gap within one spin lies at the zone-boundary point k = (0.5, 0, 0.5). r²SCAN puts the filled 5f levels of americium too high and the empty ones too low, so the real gap may be much wider than r²SCAN's, as it was by 1.5 to 2 eV in our tests of three dioxides. Here k is in the reciprocal axes of the conventional cell.", "Spin–orbit coupling changes the gap by at most a third, and on average narrows the direct gaps by under a third of the least one, so the bands are taken not to be inverted by it."]}, "run_times": {"relaxation_and_ground_state": ["r²SCAN+U single point, 4 runs (20 atoms, spin-polarised): from 2.0 min (24 k-points, light settings) to 5.4 min (36 k-points) on 4 vCPUs (Intel Xeon), summing to 13 min.", "r²SCAN+U single point, 64 runs (spin-polarised): from 22 s (20 atoms, 60 k-points, light settings) to 4.8 min (20 atoms, 192 k-points) on 16 vCPUs, summing to 1.8 h.", "r²SCAN+U search for the lowest filling of the orbitals, 2 runs (20 atoms, 12 k-points, spin-polarised, light settings): 99 s to 5.9 min each on 4 vCPUs (Intel Xeon).", "r²SCAN+U relaxation, 3 runs (20 atoms, spin-polarised): from 8.8 min (90 k-points, 7 steps) to 12 min (72 k-points, 11 steps) on 16 vCPUs (Intel Xeon), summing to 33 min.", "r²SCAN+U single point with band energies, 4 runs (20 atoms, spin-polarised): from 1.9 min (168 k-points, bands at 30 k-points) to 7.1 min (168 k-points, bands at 275 k-points) on 16 vCPUs, summing to 14 min.", "r²SCAN+U+SOC single point with band energies (20 atoms, 60 k-points, bands at 17 k-points): 5.0 min on 16 vCPUs (AMD EPYC).", "r²SCAN+U+SOC single point with band energies (20 atoms, 60 k-points, with a search for the band edges over many further k-points): 28 min on 32 vCPUs (Intel Xeon).", "Together these used 58 vCPU-hours."]}}